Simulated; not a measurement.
{"title": "GaCl₃ leaving (*As)(*Cl)GaCl₂, on bare In₀.₅Ga₀.₅As(110) (after 3 Cl₂)", "sort": "desorption of a product", "process": "chemical etching, by neutral molecules or atoms in a vacuum, with no ions, light or solvent", "equation": "(*As)(*Cl)GaCl₂ → the surface without it + GaCl₃(g)", "notation": "A star marks an atom that is bound to the rest of the solid, a dot a dangling bond, and (g) one molecule or atom in the gas.", "surface": "bare In₀.₅Ga₀.₅As(110). The surface had already been through *Ga + *As + Cl₂(g) → *Ga–Cl + *As–Cl. Then came *GaCl + *As + Cl₂(g) → *GaCl–Cl + *As–Cl. Then came *GaCl₂ + *As + Cl₂(g) → *GaCl₂–Cl + *As–Cl. Each earlier step gave the lowest such product that a search found, whatever its barrier. A freer search of one of those steps ended with another bond broken, and the search for this step didn't start from that form, whatever its energy.", "series": [{"series": "A surface atom desorbs with its end groups (the earlier steps: 3 × Cl₂ on one cation; what leaves with it: Cl₃)", "what_changes": "the surface and its site", "here": "bare In₀.₅Ga₀.₅As(110); Ga"}, {"series": "A surface atom desorbs with its end groups (the surface: bare In₀.₅Ga₀.₅As(110); the earlier steps: 3 × X₂ on one Ga; what leaves with it: X₃; the atom: Ga)", "what_changes": "the halogen X", "here": "Cl"}], "method": {"slab": "The slab was cut from the bulk crystal, with 5 atomic layers and a bare, relaxed back. The lowest 2 are held. For this record DFT relaxed all but the 24 held atoms of the slab's 66 (Ga₁₅In₁₅As₃₀Cl₆), in a periodic cell of 10.16 by 14.35 Å at 90° (1.46 nm²) that is 25 Å high.", "dft": "Plane-wave PAW DFT, with a cutoff of 510 eV (around which the plane waves fade out), a 2×2 mesh of k-points shifted from Γ by 0.5 and 0.5 of a step, Gaussian smearing of 0.01 eV and a dipole correction. Each gas is one molecule in a box, at the same cutoff. Structures were converged on r²SCAN+rVV10's own forces, to 0.03 eV/Å unless a doubt says otherwise, by our optimiser, in which a learned potential only chooses the next point. Each energy is then a single point with a search for lower electronic states, magnetic ones included. The values in HSE06-D3(BJ), rev-vdW-DF2, RPBE and ωB97M-V are such single points on r²SCAN+rVV10's structures, and not those methods' own minima or saddles. RPBE has no dispersion term, so can put a state that dispersion binds, as it does a large adsorbed molecule, far too high.", "search": "Paths were searched with the potential PET-MAD (PET-MAD-S 1.6, learned from r²SCAN without spin), with D3(BJ) added. From 1 choice of reacting atoms it relaxed 80 poses with the bonds half made, tried to climb from 1 of them to saddles, and drove the bonds from 10 other starts, and found 10 paths, repeats included. One of the lowest paths was then tried in DFT. A lower path, or another reaction altogether, may exist. Beside those counts, a second search from 21 new starts, with another learned potential, offered DFT no further path. The lowest product was also sought by a second search, from new starts.", "zero_point_terms": "They are harmonic, from the vibrations of 12 atoms at and around the reacting bonds, with all the others held.", "warnings": "The optimiser's points go through the program's interface for dynamics, which can warn of a trajectory's energy whenever the search jumps to an unrelated structure. A real change of electronic state at a given structure shows against its single point, and is then listed as a doubt."}, "known_errors": ["This sort of step hasn't been checked against measurements. Where 17 saddles from the same search were set against experiments, mostly for small molecules on silicon and metals, r²SCAN+rVV10's energy from the gas was off by 0.38 eV on average (70% of their mean size), and too low in 16.", "In a random 44 steps with a whole barrier, a harder search from another seed moved that by a mean 0.04 eV (3%), and lowered no highest saddle by over 0.05 eV, but in two it found only a barrier 0.3 or 0.5 eV (5 or 48%) higher. Of eight with a partial or stray path, it lowered one by 1.05 eV (75% of those barriers' mean). Of 11 with no barrier, it gave a saddle in one. ", "Energies are electronic ones, extrapolated to no smearing, with no zero-point, thermal or entropy terms and no spin–orbit coupling. They hold for this slab and coverage, and the slab's size wasn't varied for this case.", "A surface that earlier steps prepared may not be in its lowest form. "], "doubts": ["The alloy is modelled as ordered, with alternate cube planes of In and Ga, so that the two alternate along the face's chains."], "reacting_bonds": {"mechanism_searched": "The reacting Ga atom and its Cl₃ are drawn away from every atom that holds them. They may rest on others before they desorb.", "site_and_mechanism": "directly", "bonds_to_break": ["Ga55–As58", "Cl63–Ga56"]}, "outcome": "No saddle was found. The atoms were dragged into the product's bonding, and fell out of it when they were let go. So as far as it was followed, the step needs only the rise to the products apart. The rest of the way to the gas wasn't calculated.", "values": [{"quantity": "rise with no saddle", "definition": "The energy of the products apart less that of the surface before the step. r²SCAN+rVV10 found no saddle on the way. The other methods didn't test for one.", "eV": {"r²SCAN+rVV10": 1.21, "HSE06-D3(BJ)": 1.35, "rev-vdW-DF2": 0.94, "RPBE": -0.02, "ωB97M-V": 1.17}, "agreement": "The slab's 4 methods with dispersion span 0.41 eV, or 34% of r²SCAN+rVV10's value.", "zero_point_term_to_add_eV": {"r²SCAN+rVV10": -0.03}}, {"quantity": "reaction energy", "definition": "The energy of the products apart less that of the surface before the step. It's negative where the step releases energy. The surface after is the lowest of 2 relaxed forms.", "eV": {"r²SCAN+rVV10": 1.21, "HSE06-D3(BJ)": 1.35, "rev-vdW-DF2": 0.94, "RPBE": -0.02, "ωB97M-V": 1.17}, "agreement": "The slab's 4 methods with dispersion agree on the sign, and span 0.41 eV, or 34% of r²SCAN+rVV10's value.", "zero_point_term_to_add_eV": {"r²SCAN+rVV10": -0.03}}], "notes": ["A separate search over sites and conformers found no product of this equation alone that lies more than 0.05 eV below this path's."], "states": {"about": "All of these are r²SCAN+rVV10's, unless a key names another method. An atom's number is its place in the cell, and a bonded neighbour is any atom within about 1.3 times the sum of the covalent radii, which at a saddle can be a mere contact. Energies count from the surface before the step, with any arriving gas far away. A slab's gap and edges are those of the whole thin slab at its k-points, surface states and underside included, so they aren't the material's own. Those points omit Γ, so they can overstate even the slab's gap, and serve only to compare states. Where a molecule has no bound empty level, its LUMO is a state of its box. The dipole is the whole cell's, and is positive where its positive end is on top.", "in_order": [{"state": "the surface before the step", "is": "a minimum", "energy_eV": 0.0, "lengths_Å": {"Ga55–As58": 2.49, "Cl63–Ga56": 2.43}, "bonded_neighbours_Å": {"Ga55": "Cl65 2.14, Cl61 2.14, Cl63 2.35, As58 2.49", "Ga56": "As47 2.41, As50 2.42, As59 2.47, Cl63 2.43", "As58": "Cl64 2.27, Ga55 2.49, In42 2.73, In53 2.81", "Cl63": "Ga55 2.35, Ga56 2.43"}, "bader_charges_e": {"Ga55": 1.45, "Ga56": 0.84, "As58": -0.14, "Cl63": -0.62}, "gap_eV": {"r²SCAN+rVV10": 1.5, "HSE06-D3(BJ)": 1.93}, "band_edges_from_the_vacuum_eV": {"r²SCAN+rVV10": {"highest_filled": -6.2, "lowest_empty": -4.7}, "HSE06-D3(BJ)": {"highest_filled": -6.39, "lowest_empty": -4.46}}, "dipole_e_Å": -0.64}, {"state": "the path's start", "is": "a minimum", "energy_eV": 0.0, "lengths_Å": {"Ga55–As58": 2.49, "Cl63–Ga56": 2.43}}, {"state": "the path's end", "is": "no minimum, but the point to which the atoms were dragged", "energy_eV": 0.94, "lengths_Å": {"Ga55–As58": 4.31, "Cl63–Ga56": 4.66}, "other_bonds_since_the_reactants": "In54–Cl64 parted"}, {"state": "the surface after the step", "is": "a minimum", "bonded_neighbours_Å": {"Ga56": "As50 2.37, As47 2.39, As59 2.48", "As58": "Cl64 2.28, In53 2.65, In42 2.66"}, "bader_charges_e": {"Ga56": 0.68, "As58": 0.01}, "gap_eV": {"r²SCAN+rVV10": 1.62, "HSE06-D3(BJ)": 2.0}, "band_edges_from_the_vacuum_eV": {"r²SCAN+rVV10": {"highest_filled": -5.64, "lowest_empty": -4.01}, "HSE06-D3(BJ)": {"highest_filled": -5.81, "lowest_empty": -3.81}}, "dipole_e_Å": -0.19}, {"state": "the leaving gas", "is": "a molecule of GaCl₃", "bonded_neighbours_Å": {"Ga55": "Cl63 2.10, Cl65 2.10, Cl61 2.10", "Cl63": "Ga55 2.10"}, "bader_charges_e": {"Ga55": 1.61, "Cl63": -0.54}, "homo_lumo_gap_eV": {"r²SCAN+rVV10": 5.66, "HSE06-D3(BJ)": 6.6}}]}, "structures": {"about": "Positions in Å of the reacting groups and the atoms that hold them, with the vacuum along +z. The minima and saddles are r²SCAN+rVV10's. The slab is periodic in its plane, so two bonded atoms may be printed a cell apart.", "the path's start": "In42 6.80 5.89 12.58; As47 9.40 5.68 12.55; As50 2.44 7.48 14.86; In53 3.10 5.02 14.46; Ga55 7.36 4.96 16.99; Ga56 10.28 7.00 14.37; As58 5.82 5.37 15.07; As59 9.17 9.21 14.44; Cl61 7.64 2.88 17.40; Cl63 9.37 6.03 16.40; Cl64 5.66 7.51 15.83; Cl65 6.76 6.06 18.72", "the surface after the step": "In42 -3.46 5.75 12.68; As47 -0.79 5.72 12.60; As50 2.65 7.47 14.82; In53 3.43 5.04 14.33; Ga56 0.42 7.15 14.09; As58 -4.19 4.80 15.05; As59 -0.93 9.19 14.49; Cl64 -4.04 6.87 15.99"}, "run_times": ["search for the lowest product with the learned potential PET-MAD and D3(BJ), 5 runs (62 to 66 atoms): 99 to 150 s each on 16 vCPUs (AMD EPYC, Intel Xeon).", "r²SCAN+rVV10 relaxation, with the learned potential PET-MAD choosing the steps, 15 runs (60 to 66 atoms): 41 to 195 s each on 16 vCPUs (AMD EPYC, Intel Xeon 6975P-C, Intel Xeon Platinum 8259CL).", "r²SCAN+rVV10 single point, with a search for lower electronic states, 18 runs (60 to 66 atoms): 79 to 376 s each on 16 vCPUs (AMD EPYC, AMD EPYC 9755, Intel Xeon, Intel Xeon 6975P-C, Intel Xeon Platinum 8259CL).", "r²SCAN+rVV10 relaxation of a molecule in the DFT code, with the learned potential PET-MAD choosing the steps, 3 runs (2 to 4 atoms): 10 to 54 s each on 8 vCPUs (AMD EPYC, AMD EPYC 9755, Intel Xeon).", "r²SCAN+rVV10 single point of a molecule in the DFT code, with a search for lower electronic states, 3 runs (2 to 4 atoms): 13 to 53 s each on 8 vCPUs (AMD EPYC, Intel Xeon).", "relaxations with the learned potential PET-MAD and D3(BJ) (66 atoms): 71 s on 8 vCPUs (AMD EPYC).", "search for the step's paths with the learned potential PET-MAD and D3(BJ) (66 atoms): 159 s on 16 vCPUs (Intel Xeon).", "starts for a second search with the learned potential PET-MAD and D3(BJ) (66 atoms): 112 s on 8 vCPUs (AMD EPYC).", "searches for saddles and their ends with a learned potential, and not DFT (66 atoms): 12 s on one shared H100.", "r²SCAN+rVV10 search for saddles and their ends in the DFT code, with the learned potential PET-MAD choosing the steps (66 atoms): 1,297 s on 16 vCPUs (Intel Xeon 6975P-C).", "first guesses at the step's saddles with the learned potential PET-MAD and D3(BJ) (66 atoms): 112 s on 16 vCPUs (AMD EPYC).", "relaxations with a learned potential, and not DFT (62 atoms): 5 s on one shared H100.", "checks of the proposed structures with the learned potential PET-MAD and D3(BJ) (66 atoms): 26 s on 8 vCPUs (AMD EPYC).", "rev-vdW-DF2 single point of a molecule in the DFT code, with a search for lower electronic states (4 atoms): 27 s on 8 vCPUs (Intel Xeon).", "RPBE single point of a molecule in the DFT code, with a search for lower electronic states (4 atoms): 18 s on 8 vCPUs (Intel Xeon).", "HSE06-D3(BJ) single point of a molecule in the DFT code, with a search for lower electronic states (4 atoms): 35 s on 8 vCPUs (Intel Xeon).", "ωB97M-V single point of a molecule in the DFT code, with a search for lower electronic states (4 atoms): 52 s on 8 vCPUs (AMD EPYC 9755).", "rev-vdW-DF2 single point, with a search for lower electronic states, 2 runs (62 to 66 atoms): 112 to 150 s each on 16 vCPUs (AMD EPYC, AMD EPYC 9755).", "RPBE single point, with a search for lower electronic states, 2 runs (62 to 66 atoms): 65 to 102 s each on 16 vCPUs (AMD EPYC, Intel Xeon).", "HSE06-D3(BJ) single point, with a search for lower electronic states, 2 runs (62 to 66 atoms): 23 to 30 s each on one H100.", "ωB97M-V single point, with a search for lower electronic states, 2 runs (62 to 66 atoms): 59 to 64 s each on one H100.", "r²SCAN+rVV10 force constants by finite differences in the DFT code, 2 runs (62 to 66 atoms): 599 to 1,011 s each on 16 vCPUs (AMD EPYC).", "r²SCAN+rVV10 force constants by finite differences in the DFT code (4 atoms): 83 s on 8 vCPUs (AMD EPYC 9755)."]}